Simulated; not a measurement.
{"formula": "LaMnNi2", "space_group": "R-3m", "property": "plasma frequency and Fermi velocity", "method": {"name": "r²SCAN", "program": "The DFT code and BoltzTraP2 26.3.1", "known_error": "In our tests on 28 metals, its plasma frequencies missed the measured ones by 13% in the median and were mostly too high, most of all in the magnets Fe and FeSn, at 1.7 and 2.6 times the measured."}, "notes": ["BoltzTraP2 interpolated the bands from 2993 irreducible k-points. The sums over the Fermi surface are at 300 K, without spin–orbit coupling, averaged over magnetic domains. The plasma frequency is Drude's, unscreened. All electrons are taken to have one mean free path λ, which isn't calculated. Correlations that make electrons heavier are left out.", "These are the figures of the magnetic order that is given, and can change much with that order.", "The remaining notes are on the crystal's structure and ground state.", "r²SCAN can give a metal moments that are too large, or that the real one lacks, and can choose the wrong order."], "caution": "The crystal's structure or ground state is in some doubt; see the notes after the results.", "structure": {"cell": {"a": 4.192, "c": 14.534}, "sites": [["La", "3a", 0, 0, 0], ["Mn", "3b", 0, 0, 0.5], ["Ni", "6c", 0, 0, 0.1957]], "relaxed_in": "r²SCAN", "starting_structure": "a calculated one from the Alexandria database"}, "values": {"plasma_frequency_eV": 3.1, "rms_fermi_velocity_1e5_m_per_s": 3.46, "resistivity_times_mean_free_path_1e-16_ohm_m2": 18.8, "lowest_plasma_frequency_eV": 2.44, "highest_plasma_frequency_eV": 3.38, "resistivity_times_mean_free_path_along_best_axis_1e-16_ohm_m2": 16.1, "resistivity_times_mean_free_path_along_worst_axis_1e-16_ohm_m2": 28.1}, "ground_state": {"method": "r²SCAN", "program": "dft", "energy_above_hull_meV_per_atom": 28, "magnetic_order": "antiferromagnetic"}, "notes_on_the_results": {"notes": ["The plasma frequency is 3.38 eV in the ab plane and 2.44 along c, with a root mean square of 3.10. On their own k-mesh, these sums have 0.57 states per eV and atom at the Fermi level.", "The resistivity times λ is 16.1 × 10⁻¹⁶ Ω m² in the ab plane and 28.1 along c, with a harmonic mean of 18.8.", "The remaining notes are on the crystal's structure and ground state.", "In its magnetic order, a distortion strains the crystal by up to 0.8% and shifts atoms by up to 0.02 Å, which is averaged out in the structure that is given."]}, "run_times": {"this_property": ["r²SCAN single point with band energies, 12 runs (8 atoms, 576 k-points, spin-polarised): from 20 s (bands at 164 k-points) to 43 s (bands at 532 k-points) on 16 vCPUs (AMD EPYC), summing to 6.6 min.", "BoltzTraP2, band interpolation and Boltzmann transport, 4 runs (8 atoms, 10 bands): from 4 s (164 irreducible k-points) to 43 s (2,993 irreducible k-points) on 4 vCPUs (Intel Xeon), summing to 59 s.", "Together these used 1.8 vCPU-hours."]}}